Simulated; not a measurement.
{"formula": "CeIn2", "space_group": "Imma", "property": "optical response and colour of a metal", "method": {"name": "r²SCAN", "program": "dft", "known_error": "In our tests on 21 metals, its reflectance near 633 nm missed the measured one by 4 percentage points in the median, but by 19 to 28 in copper, TiN and AuAl₂, and in an earlier test by 38 in VN."}, "notes": ["The spectrum is that of independent particles, without local fields or spin–orbit coupling. The free electrons' damping isn't calculated, but taken as 0.1 eV. The transitions between bands are smeared by 0.1 eV, and their lifetimes, which would smooth peaks and dips, are left out.", "A reflectance is a flat surface's at normal incidence, and the colour is that of its mirror reflection in daylight. They and ε are means over polarisations. The film is free-standing and has that mean ε, and the sunlight is AM1.5G. The sphere is far smaller than the wavelength, and a value for a range is a mean over photon energy.", "These are the figures of the magnetic order that is given, and can change much with that order. The plasma energy and colour can be far off if the moments are false. Correlation, which makes the electrons of a narrow f band heavier, is left out, so the real plasma energies are probably lower. r²SCAN misplaces the f levels of Ce, so the transitions from or to them are unreliable.", "The lowest plasmon is taken as the first energy at which ε₁ rises through zero with an ε₂ under 2, or under 5 if that zero is sharp. The strongest peak of energy loss can lie far higher. Over 8 eV ε₁ often grazes zero, so the plasmon can be many eV wide, and another zero could have counted. Its energy hasn't been tested against measurement.", "The remaining notes are on the crystal's structure and ground state.", "r²SCAN leaves the 4f electron of trivalent Ce at the Fermi level, which can make an insulator a metal. A partly filled 4f shell has several states in r²SCAN, and a calculation can end in one that is up to 0.1 eV per atom above the lowest.", "r²SCAN can give a metal moments that are too large, or that the real one lacks, and can choose the wrong order."], "caution": "The crystal's structure or ground state is in some doubt; see the notes after the results.", "structure": {"cell": {"a": 4.76, "b": 7.655, "c": 9.144}, "sites": [["Ce", "4e", 0, 0.25, 0.0596], ["In", "8h", 0, 0.0514, 0.6591]], "relaxed_in": "r²SCAN", "starting_structure": "a calculated one from the Open Quantum Materials Database"}, "values": {"unscreened_plasma_energy_of_free_electrons_eV": 2.67, "least_unscreened_plasma_energy_over_polarisations_eV": 2.5, "polarisation_of_plasmon_and_onset": "along c", "lowest_plasmon_eV": 11.85, "interband_onset_eV": null, "reflectance_percent": {"450 nm": 52, "550 nm": 53, "633 nm": 53, "650 nm": 53}, "permittivity_at_633_nm": {"ε1": 2.8, "ε2": 22}, "interband_ε2": {"0.5 eV": 57, "0.75 eV": 39, "1 eV": 29, "1.25 eV": 27, "1.5 eV": 25, "2 eV": 21, "3 eV": 15, "5 eV": 7.9}, "colour_CIELAB": {"L*": 78, "a*": -1, "b*": 0, "C*": 2}, "sunlight_absorbed_by_an_opaque_piece_percent": 45, "daylight_through_a_10_nm_film_percent": 21, "width_of_hyperbolic_range_eV": 0.0, "absorption_of_a_small_sphere_in_water_um2_per_um3": {"400 to 700 nm": 14, "700 to 1350 nm": 4.9}, "mean_interband_ε2_from_800_to_2500_nm": 34}, "ground_state": {"method": "r²SCAN", "program": "dft", "energy_above_hull_meV_per_atom": 0, "magnetic_order": "ferromagnetic", "kind_of_order_is_decided_in_this_method": false}, "notes_on_the_results": {"notes": ["The free electrons' plasma energy is 2.67 eV (2.5 along a, 2.5 along b and 3.0 along c). The plasmon is given for light polarised along c, where the crystal conducts best. That polarisation's ε₁ first rises through zero at 0.34 eV, but with an ε₂ of 71 that is too damped to count as a plasmon. The lowest zero that is sharp, or has little loss, is the plasmon at 11.85 eV.", "For light polarised along c, the ε₂ of the transitions between bands is already over 1 at 0.3 eV, the lowest energy that is looked at, so no onset is given. A clear window, in which it stays under 1 just above the plasmon, is looked for only where the plasmon lies under 5 eV.", "At 633 nm, depending on the polarisation, it reflects 50% along a, 52% along b and 56% along c, a contrast of 6 points.", "The absorption of a small sphere of it in water has no strong, clear peak between 0.5 and 5 eV, but rises to 65 μm² per μm³ by 5 eV. The sphere's plasmon needs ε₁ near −3.5 and a small ε₂.", "From 2.28 eV to 3.17 eV, ε₁ is negative for one polarisation and positive for another, and that is the widest of several such stretches. But to count as hyperbolic it has to be larger in size than ε₂ in both, and no such range is 0.05 eV wide. Within that stretch it comes nearest at 2.37 eV, where ε is 2.4 + 20i along a, 1.3 + 19i along b and −3.6 + 26i along c.", "The remaining notes are on the crystal's structure and ground state.", "Learned potentials relaxed some other structures of this formula and put them higher, and DFT didn't calculate them, so one may still be lower.", "The magnetic order is undecided, since the lowest states are too close to rank with confidence."]}, "run_times": {"this_property": ["r²SCAN single point with independent-particle optics (6 atoms, 768 k-points, 70 empty bands, spin-polarised): 19 min on 16 vCPUs (AMD EPYC)."]}}